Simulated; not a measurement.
{"formula": "Ba2CaTeO6", "space_group": "Fm-3m", "property": "dielectric response", "method": {"name": "r²SCAN perturbation theory, at 0 K", "program": "dft", "known_error": "In our tests against measurements, in r²SCAN, electronic permittivities of main-group and closed-shell compounds were typically 4% too high (65 crystals), and static ones under 20 were 4% off (85, mostly measured at room temperature)."}, "notes": ["The indices and the reflectance, at normal incidence, hold well below the gap and above the vibrations, and the polarisability is by Clausius and Mossotti's relation.", "Tensors have x along a and y in the plane of a and b, and a Born tensor is that of the atom at its site's listed position, with a row for each direction of the field.", "The listed frequencies are harmonic, at Γ and transverse, with each degenerate set given once. Stability away from Γ wasn't calculated.", "The values leave out spin–orbit coupling.", "The remaining notes are on the crystal's structure and ground state.", "The gap in r²SCAN is typically 20 to 30% too narrow, by our tests."], "values": {"static_permittivity": 17.1, "electronic_permittivity": 3.68, "ionic_permittivity": 13.4, "refractive_index": 1.92, "principal_refractive_indices": [1.919, 1.919, 1.919], "birefringence": 0.0, "reflectance_below_the_gap": 0.099, "electronic_polarisability_Å3_per_formula_unit": 16.8, "static_permittivity_tensor": [[17.1, 0, 0], [0, 17.1, 0], [0, 0, 17.1]], "electronic_permittivity_tensor": [[3.68, 0, 0], [0, 3.68, 0], [0, 0, 3.68]], "born_charges_e": [{"site": "Ba", "mean": 2.72}, {"site": "Ca", "mean": 2.79}, {"site": "Te", "mean": 4.86}, {"site": "O", "mean": -2.18, "tensor": [[-2.84, 0, 0], [0, -1.85, 0], [0, 0, -1.85]]}], "infrared_active_frequencies_cm-1": [114, 265, 373, 650], "permittivity_that_each_adds": [8.64, 2.78, 1.3, 0.69], "other_optical_frequencies_cm-1": [36, 102, 256, 394, 597, 745], "highest_polar_longitudinal_frequency_cm-1": 731}, "structure": {"cell": {"a": 8.409}, "sites": [["Ba", "8c", 0.25, 0.25, 0.25], ["Ca", "4a", 0, 0, 0], ["Te", "4b", 0.5, 0.5, 0.5], ["O", "24e", 0.2705, 0, 0]], "relaxed_in": "r²SCAN", "starting_structure": "a calculated one from the Materials Project"}, "measured": ["The measured highest Raman-active phonon that isn't an LO mode is 748 cm⁻¹, by Raman scattering (Liegeois-Duyckaerts and Tarte, Spectrochimica Acta Part A, 1974).", "A measured frequency includes anharmonicity, which a harmonic one leaves out, and a mode that the measurement doesn't see can lie higher."], "ground_state": {"method": "r²SCAN", "program": "dft", "energy_above_hull_meV_per_atom": 0, "magnetic_order": "none"}, "notes_on_the_results": {"notes": ["Of the 13.4 that the ions add to the mean permittivity, 8.64 comes from the vibration at 114 cm⁻¹ (kinetic energy 48% Ba, 24% O and 24% Te), 2.78 from that at 265 cm⁻¹ (80% Ca and 19% O) and 1.30 from that at 373 cm⁻¹ (47% O and 43% Te). The polar vibrations' mean frequency, weighted by what each adds and taken over inverse squares, is 136 cm⁻¹.", "The lowest optical vibration's kinetic energy is 100% O, and the highest one's 100% O.", "The structure's symmetry forbids piezoelectricity."]}, "run_times": {"this_property": ["r²SCAN DFPT Γ-point phonons, permittivity and Born charges with their ground state (10 atoms, 4×4×4 k-mesh, 4×4×4 k-mesh for the density and further k-points of its own for the field's response): 63 s on 4 vCPUs (Intel Xeon Platinum 8488C)."]}}